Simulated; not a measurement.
{"what": "The passage of one Mo atom through monolayer 1T-SnS₂ with two S vacancies, one in each face and as close as they can be.", "series": ["Metals through monolayer 1T-SnS₂ with two S vacancies, one in each face and as close as they can be (the metal changes)", "Mo through openings in monolayer 1T-SnS₂ (the opening changes)", "Mo through sheets with two chalcogen vacancies, one in each face and as close as they can be (the sheet changes)"], "method": "Plane-wave PAW DFT in our DFT code, with a smooth cutoff about 450 eV, Gaussian smearing of 0.01 eV, a dipole correction and a search for lower electronic states at each minimum and top. Structures, and every value that names no other method, are from r²SCAN+rVV10 on Γ alone, at its own lattice constant. The values of HSE06+rVV10, rev-vdW-DF2, RPBE are single points at those structures, and not their own minima or saddles. HSE06's rVV10 has our DFT code's own fitted damping. RPBE has no dispersion. Each value under energies includes the change that r²SCAN+rVV10 gave on a Γ-centred 3×3 k-mesh. The periodic cell is neutral, with one guest, and the sheet free-standing, with no substrate, metal film or field. Energies are static, with no zero-point or thermal terms, and with collinear spin and no spin–orbit coupling.", "search": "The learned potential PET-MAD-S 1.6 proposed the structures: it dropped the atom on up to ten spots of each face (or of one, where they're alike) and put it at 16 random places in the sheet, all within 3.4 Å of the defect's middle, and relaxed 14 ways through, of which 2 had their minima relaxed in DFT. The minima and tops given here were then relaxed in r²SCAN+rVV10, with every atom free and the cell fixed, the tops by a climbing elastic band. The atom was also dropped into the widest channel in r²SCAN+rVV10 itself. The path is the lowest over all those hops, which may be joined through copies by symmetry. Hops that looked far lower than the highest weren't climbed. No path was tried on which the atom stays behind in place of one of the sheet's, so a lower route may exist. The landings and the path were chosen on the coarser k-mesh. In choosing the deepest minimum, one more within 0.15 eV of the lowest was also compared on the finer one.", "lab_check": "The barriers are unchecked, as we found no measured one for a metal's passage through a known opening. Against related measurements, mostly on supported sheets or bulk crystals, r²SCAN+rVV10 missed two of our marks. Taking a top under the free atom's energy plus 0.3 eV as passable, it gave 4 of 5 reported outcomes (3 of them inferred with DFT's help), but not the only one that was blocked, Au at bilayer silica. For K on graphene it gave a binding 46% (0.46 eV) stronger, and a height just over 7% lower, than those on graphite, against marks of 25% and 7%. It met our marks on 6 bond lengths in graphene's holes (1.2% off on average; 4 are EXAFS fits of N-doped carbon powders) and on adatoms' sites and magnetism (5 of 6 right, but not Co's site).", "known_errors": "The search can miss a lower path or minimum. A second one, with other random starts and twice the effort, moved 5 of 58 random cases' barriers by over 0.1 eV: one down by 0.4 eV (53%), and four up by 8 to 14%. Another learned potential led DFT to a barrier over 0.1 eV lower in 2 of 27 (by 4 to 5%), and to such a deeper minimum in 1 of 28 (by 7% of its binding). Cells about twice as large moved 10 barriers by 0.05 eV on average (1.5% of their mean, but 45% of the smallest), and their binding energies by up to 7%, though the cases that depend most on the k-mesh weren't among them. In 4 cases VASP, on the same structures, differed by up to 0.02 eV in the barrier (at most 8%) and up to 0.13 eV in the binding energy (29% of that one).", "definitions": "A minimum counts if the guest has pulled none of the sheet's atoms from its place and lies within 4.2 Å of the defect's axis, or else only where no other was found. A landing is the lowest such one that an atom dropped from that side relaxed into, which can lie within the sheet, or at which the proposed paths stopped at over 2.0 Å from the middle on that side, if the way from there has the same top. A barrier is the path's top over that landing, so it leaves out the energy to get away again afterwards. The binding energy is the free atom's and the empty sheet's, less that of the deepest minimum that counts, which needn't lie on the path. A height is over the sheet's middle plane, as that lies about the atom. The solid metal is bcc Mo. An atom is out of its place if it has lost over half of its bonds or, except at a landing, if the guest has taken its site. Such exchanges weren't searched for, and can lie much deeper.", "empty_sheet": {"cell": "Sn16S30", "unstrained_lattice_constant_A": 3.655, "faces_are_alike": true, "widest_straight_channel_radius_to_the_nuclei_A": 2.09, "cell_moment_muB": {"r²SCAN+rVV10": 0.0, "HSE06+rVV10": 0.0, "rev-vdW-DF2": 0.0, "RPBE": 0.0}, "highest_filled_and_lowest_empty_level_from_the_upper_vacuum_eV": {"r²SCAN+rVV10": [-6.17, -5.03], "HSE06+rVV10": [-6.42, -4.85]}, "about": "This is the lowest form that was found from starts near the plain cut. One whose atoms have hopped to other sites could be lower.", "largest_move_as_the_opening_relaxed_A": 0.64}, "free_atom_moment_muB": {"r²SCAN+rVV10": 6.0, "HSE06+rVV10": 6.0, "rev-vdW-DF2": 6.0, "RPBE": 6.0}, "energies": {"barrier_from_above_eV": {"r²SCAN+rVV10": 1.75, "HSE06+rVV10": 2.09, "rev-vdW-DF2": 1.29, "RPBE": 1.21}, "binding_energy_eV": {"r²SCAN+rVV10": 5.07, "HSE06+rVV10": 5.09, "rev-vdW-DF2": 5.62, "RPBE": 4.5}, "top_over_the_free_atom_eV": {"r²SCAN+rVV10": -3.32, "HSE06+rVV10": -3.0, "rev-vdW-DF2": -4.33, "RPBE": -3.29}, "deepest_minimum_over_the_solid_metal_eV": {"r²SCAN+rVV10": 0.92}, "top_over_the_solid_metal_eV": {"r²SCAN+rVV10": 2.67}, "deepest_minimum_over_an_adatom_on_the_perfect_sheet_eV": {"r²SCAN+rVV10": -1.32, "HSE06+rVV10": -1.56, "rev-vdW-DF2": -0.88, "RPBE": -0.84}, "top_over_an_adatom_on_the_perfect_sheet_eV": {"r²SCAN+rVV10": 0.43, "HSE06+rVV10": 0.53, "rev-vdW-DF2": 0.41, "RPBE": 0.37}}, "agreement": {"barrier_from_above": "The 4 functionals span 0.88 eV (50% of r²SCAN+rVV10's value), and agree on the sign.", "binding_energy": "The 4 functionals span 1.12 eV (22% of r²SCAN+rVV10's value), and agree on the sign.", "top_over_the_free_atom": "The 4 functionals span 1.33 eV (40% of r²SCAN+rVV10's value), and agree on the sign."}, "rates": {"about": "log₁₀ of the passages a second of an atom at the upper landing, by Arrhenius's law with an assumed, and not calculated, attempt frequency of 10¹³ per second. It leaves out getting away on the far side, and the atom's leaving by easier ways.", "at_100_C": {"r²SCAN+rVV10": -10.6, "HSE06+rVV10": -15.2, "rev-vdW-DF2": -4.4, "RPBE": -3.3, "spread_in_decades": 11.9}, "at_400_C": {"r²SCAN+rVV10": -0.1, "HSE06+rVV10": -2.6, "rev-vdW-DF2": 3.3, "RPBE": 3.9, "spread_in_decades": 6.6}}, "landing_from_above": {"height_A": 1.19, "nearest_neighbours_A": {"S": [2.27, 2.27], "Sn": [2.62, 2.76, 2.76]}, "guest_hirshfeld_moment_muB": 1.53, "guest_bader_charge_e": 0.89, "sheet_bonds_opened": ["S–Sn from 2.44 to 3.19 Å", "S–Sn from 2.51 to 3.19 Å"], "sheet_bonds_made": ["S–Sn from 2.97 to 2.45 Å"], "largest_move_of_a_sheet_atom_A": 0.96, "cell_moment_muB": {"r²SCAN+rVV10": 2.0, "HSE06+rVV10": 2.0, "rev-vdW-DF2": 0.0, "RPBE": 2.0}, "highest_filled_and_lowest_empty_level_from_the_upper_vacuum_eV": {"r²SCAN+rVV10": [-6.04, -5.22], "HSE06+rVV10": [-6.29, -4.99]}}, "top_of_the_path": {"height_A": -1.03, "nearest_neighbours_A": {"S": [2.2, 2.31], "Sn": [2.83, 2.84, 2.86]}, "guest_hirshfeld_moment_muB": 1.15, "guest_bader_charge_e": 0.87, "sheet_bonds_opened": ["S–Sn from 2.59 to 3.34 Å", "S–Sn from 2.63 to 3.42 Å"], "largest_move_of_a_sheet_atom_A": 1.16, "cell_moment_muB": {"r²SCAN+rVV10": 2.0, "HSE06+rVV10": 2.0, "rev-vdW-DF2": 0.0, "RPBE": 2.0}, "highest_filled_and_lowest_empty_level_from_the_upper_vacuum_eV": {"r²SCAN+rVV10": [-5.65, -5.24], "HSE06+rVV10": [-5.84, -5.07]}, "energy_of_bending_the_sheet_alone_eV": 4.14}, "lower_minimum_with_an_atom_of_the_sheet_out_of_its_place": {"under_the_deepest_that_counts_eV": 0.2, "height_A": 0.36, "from_the_axis_A": 1.79, "nearest_neighbours_A": {"S": [2.23, 2.36, 2.37, 2.37, 2.55], "Sn": [2.96]}, "sheet_bonds_opened": ["S–Sn from 2.63 to 4.88 Å", "S–Sn from 2.58 to 4.53 Å", "S–Sn from 2.60 to 6.18 Å"], "sheet_bonds_made": ["S–Sn from 5.29 to 2.63 Å"]}, "path": {"about": "From above to below, in r²SCAN+rVV10, without the finer mesh. Energies count from the landing from above, and the images' include the smearing's entropy.", "steps": [{"minimum_eV": 0.0, "height_A": 1.19, "nearest_neighbours_A": {"S": [2.27, 2.27], "Sn": [2.62, 2.76, 2.76]}}, {"hop": "climbed", "top_eV": 0.12, "images_height_A": [1.19, 1.21, 1.2, 1.2, 1.2], "images_eV": [0.0, 0.02, 0.12, 0.09, 0.09], "images_cell_moment_muB": [2.0, 2.0, 2.0, 2.0, 2.0]}, {"minimum_eV": 0.09, "height_A": 1.2, "nearest_neighbours_A": {"S": [2.28, 2.28], "Sn": [2.57, 2.71, 2.71]}}, {"hop": "climbed", "top_eV": 1.31, "images_height_A": [1.2, 1.27, 1.27, 1.0, 0.72, 0.91, 1.12, 1.31], "images_eV": [0.09, 0.7, 1.13, 1.31, 1.05, 0.66, 0.46, 0.11], "images_cell_moment_muB": [2.0, 2.0, 2.0, 2.0, 0.0, 0.0, 0.0, 2.0]}, {"minimum_eV": 0.11, "height_A": 1.31, "nearest_neighbours_A": {"S": [2.22, 2.3, 2.35], "Sn": [2.73, 2.79]}}, {"hop": "climbed", "top_eV": 0.91, "images_height_A": [1.31, 1.07, 0.82, 0.32, -0.14, -0.42], "images_eV": [0.11, 0.36, 0.9, 0.91, 0.62, 0.2], "images_cell_moment_muB": [2.0, 2.0, 2.0, 2.0, 2.0, 2.0]}, {"minimum_eV": 0.2, "height_A": -0.42, "nearest_neighbours_A": {"S": [2.41, 2.44, 2.46], "Sn": [2.86, 2.88, 2.95]}}, {"hop": "climbed", "top_eV": 1.68, "images_height_A": [-0.42, -0.51, -0.88, -1.04, -1.03, -1.14, -1.19, -1.19], "images_eV": [0.2, 0.81, 1.4, 1.51, 1.68, 1.29, 0.06, 0.19], "images_cell_moment_muB": [2.0, 2.0, 2.0, 2.0, 2.0, 0.0, 0.0, 0.0], "its_dips_relaxed": [{"minimum_eV": 0.01, "height_A": -1.45, "nearest_neighbours_A": {"S": [2.23, 2.24, 2.31], "Sn": [2.71, 2.75, 3.06]}}]}, {"minimum_eV": 0.19, "height_A": -1.19, "nearest_neighbours_A": {"S": [2.23, 2.23, 2.3], "Sn": [2.73, 2.73, 3.07]}}, {"hop": "climbed", "top_eV": 1.65, "images_height_A": [-1.19, -1.2, -1.21, -1.25, -1.2], "images_eV": [0.19, 0.35, 0.6, 1.65, 0.09], "images_cell_moment_muB": [0.0, 0.0, 0.0, 0.0, 2.0]}, {"minimum_eV": 0.09, "height_A": -1.2, "nearest_neighbours_A": {"S": [2.28, 2.28], "Sn": [2.57, 2.71, 2.71]}}, {"hop": "a copy of another by symmetry", "top_eV": 0.12, "images_height_A": [-1.2, -1.2, -1.2, -1.21, -1.19], "images_eV": [0.09, 0.09, 0.12, 0.02, 0.0], "images_cell_moment_muB": [2.0, 2.0, 2.0, 2.0, 2.0]}, {"minimum_eV": 0.0, "height_A": -1.19, "nearest_neighbours_A": {"S": [2.27, 2.27], "Sn": [2.62, 2.76, 2.76]}}], "crosses_this_far_from_the_axis_A": 1.3}, "structures": {"about": "Cartesian positions in Å, from r²SCAN+rVV10, of the guest and of 24 of the sheet's atoms about its way.", "cell": [[14.62, 0.0, 0.0], [-7.31, 12.662, 0.0], [0.0, 0.0, 17.0]], "empty": ["Sn -0.93 1.43 -0.62", "S -0.83 3.43 1.08", "S -2.94 2.68 -1.66", "Sn 2.73 -4.71 0.12", "Sn 0.93 -1.43 0.62", "S 2.94 -2.68 1.66", "S 0.83 -3.43 -1.08", "Sn 2.96 1.70 -0.58", "S 4.48 0.63 1.28", "S 2.75 -0.53 -1.54", "Sn 0.91 4.70 -0.26", "S 2.71 3.53 1.17", "S 1.10 2.77 -1.89", "Sn 4.54 -1.55 -0.04", "S 4.50 -3.69 -1.45", "S 4.83 2.78 -1.72", "Sn -4.54 1.55 0.04", "S -2.75 0.53 1.54", "S -4.48 -0.63 -1.28", "Sn -0.91 -4.70 0.26", "S 0.95 -5.84 1.61", "Sn -2.96 -1.70 0.58", "S -1.10 -2.77 1.89", "S -2.71 -3.53 -1.17"], "landing_from_above": ["Mo -1.07 -0.62 1.17", "Sn -0.81 1.74 -0.24", "S -0.87 3.67 1.39", "S -2.81 2.63 -1.46", "Sn 2.77 -4.76 0.00", "Sn 1.11 -1.57 -0.25", "S 2.74 -2.59 1.39", "S 0.87 -3.75 -1.46", "Sn 2.63 1.52 0.29", "S 4.71 0.40 1.56", "S 2.86 -0.59 -1.64", "Sn 0.94 4.76 -0.06", "S 2.70 3.88 1.56", "S 0.92 2.77 -1.64", "Sn 4.60 -1.56 -0.06", "S 4.56 -3.71 -1.50", "S 4.46 2.57 -1.27", "Sn -4.57 1.60 0.10", "S -2.83 0.65 1.83", "S -4.63 -0.44 -1.56", "Sn -0.90 -4.76 0.10", "S 0.96 -5.80 1.51", "Sn -2.94 -1.70 -0.32", "S -0.85 -2.78 1.83", "S -2.70 -3.78 -1.56"], "top_of_the_path": ["Mo 0.99 -0.45 -1.12", "Sn -0.95 1.46 -0.34", "S -0.86 3.47 1.18", "S -2.83 2.52 -1.61", "Sn 2.75 -4.68 -0.15", "Sn 1.00 -0.97 1.68", "S 2.93 -2.68 1.50", "S 0.44 -2.56 -1.29", "Sn 2.80 1.54 -0.15", "S 4.60 0.48 1.38", "S 3.14 -0.54 -1.95", "Sn 0.92 4.61 -0.28", "S 2.68 3.63 1.32", "S 0.97 2.58 -1.90", "Sn 4.60 -1.60 -0.12", "S 4.67 -3.67 -1.63", "S 4.62 2.65 -1.52", "Sn -4.58 1.54 0.04", "S -2.72 0.54 1.56", "S -4.44 -0.65 -1.27", "Sn -0.97 -4.67 0.26", "S 0.94 -5.78 1.44", "Sn -2.94 -1.71 0.57", "S -1.07 -2.71 1.91", "S -2.75 -3.55 -1.18"]}, "run_times": ["relaxation with r²SCAN+rVV10 in our DFT code (3 atoms): 7 s on 8 vCPUs (AMD EPYC).", "starting structures, relaxed by the learned potential PET-MAD-S 1.6 (46 atoms): 40 s on 4 vCPUs (AMD EPYC).", "r²SCAN+rVV10 relaxations in our DFT code, with searches for lower electronic states, 32 runs (46 to 47 atoms): 23 to 481 s each on 16 vCPUs (AMD EPYC).", "a search for resting places and paths, by the learned potential PET-MAD-S 1.6 (47 atoms): 898 s on 8 vCPUs (AMD EPYC).", "r²SCAN+rVV10 climbing elastic band in our DFT code, with a search for lower electronic states at its top, 13 runs (47 atoms): 309 to 1,540 s each on 16 vCPUs (AMD EPYC).", "single points in our DFT code, with searches for lower electronic states, by r²SCAN+rVV10, rev-vdW-DF2, RPBE, 5 runs (1 to 47 atoms): 29 to 409 s each on 16 vCPUs (AMD EPYC).", "HSE06+rVV10 single point in our DFT code, started from r²SCAN+rVV10's, with searches for lower electronic states, 4 runs (1 to 47 atoms): 16 to 25 s each on one H200.", "single points in our DFT code, with searches for lower electronic states, by r²SCAN+rVV10 (46 atoms): 138 s on 16 vCPUs (AMD EPYC).", "r²SCAN+rVV10 relaxation of the solid metal in our DFT code (1 atoms): 9 s on 8 vCPUs (AMD EPYC)."]}